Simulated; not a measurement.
{"formula": "Li4Mn2Ti3V3O16", "space_group": "P1", "property": "relaxed structure and formation energy", "method": {"name": "r²SCAN+U (U = 1.7 eV on Mn, 1.4 eV on Ti and 1 eV on V)", "program": "dft", "known_error": "On oxides and halides with a U in our tests, it missed measured formation enthalpies by 0.03 eV per atom and volumes by 1% on average. Its competing phases and elements may have used any of our builds. Put on one zero, their energies agreed within 0.13 meV per atom in nine of ten, but about one magnetic run in fifty ended in another state."}, "notes": ["The hull is built from a list of measured and predicted phases of these elements, in the same method. Most of those were relaxed by a learned potential and then loosely by DFT, which in a few left the potential's cell as it was.", "The energies of the metals with a U, and of O₂, F₂ and Cl₂, each have a shift that is fitted to measured formation enthalpies.", "A label such as Li1 counts that element's sites, in the structure's order.", "The formation energy is relative to bcc Li, Mn's fitted energy, Ti's fitted energy, V's fitted energy and O₂'s fitted energy.", "Its gap is called direct or indirect in the zone of the magnetic cell, which is twice as large as the crystal's primitive cell and folds its bands.", "In our tests on oxides, the gap in r²SCAN with a U missed measured ones by 0.5 eV on average, and was about as often too wide as too narrow.", "r²SCAN+U can choose the wrong magnetic order, or give one to a crystal that really has none."], "caution": "Some of these results are doubtful; see the notes after them.", "structure": {"cell": {"a": 5.887, "b": 5.879, "c": 9.816, "alpha": 90.22, "beta": 90.18, "gamma": 120.17}, "sites": [["Li", "1a", 0, 0, 0], ["Li", "1a", 0.0092, -0.0102, 0.5026], ["Li", "1a", 0.3372, 0.6472, 0.1016], ["Li", "1a", 0.6706, 0.3162, 0.6005], ["Mn", "1a", 0.3502, 0.6736, 0.5016], ["Mn", "1a", 0.6885, 0.3334, 0.0008], ["Ti", "1a", 0.2087, 0.8589, 0.7917], ["Ti", "1a", 0.3537, 0.13, 0.2734], ["Ti", "1a", 0.82, 0.6536, 0.2805], ["V", "1a", 0.1472, 0.3297, 0.7785], ["V", "1a", 0.6695, 0.7961, 0.7793], ["V", "1a", 0.8741, 0.1867, 0.2911], ["O", "1a", 0.0125, -0.0038, 0.1827], ["O", "1a", 0.0099, 0.9872, 0.6851], ["O", "1a", 0.0412, 0.4901, 0.6691], ["O", "1a", 0.1539, 0.3081, 0.395], ["O", "1a", 0.1639, 0.8386, 0.3917], ["O", "1a", 0.3223, 0.1637, 0.8922], ["O", "1a", 0.3384, 0.6555, 0.8912], ["O", "1a", 0.4874, 0.9584, 0.6689], ["O", "1a", 0.5059, 0.5175, 0.6707], ["O", "1a", 0.5178, 0.47, 0.1719], ["O", "1a", 0.5319, 0.0163, 0.1713], ["O", "1a", 0.6726, 0.3268, 0.3897], ["O", "1a", 0.7002, 0.8416, 0.3917], ["O", "1a", 0.8402, 0.1366, 0.8849], ["O", "1a", 0.8635, 0.6857, 0.8917], ["O", "1a", 0.9767, 0.4789, 0.1714]], "relaxed_in": "r²SCAN+U (U = 1.7 eV on Mn, 1.4 eV on Ti and 1 eV on V)", "before_relaxation": {"source": "a calculated one from the Materials Project", "space_group": "P1", "cell": {"a": 5.945, "b": 5.953, "c": 9.935, "alpha": 90.36, "beta": 90.15, "gamma": 119.94}, "sites": [["Li", "1a", 0, 0, 0], ["Li", "1a", 0.0015, 0.0048, 0.5013], ["Li", "1a", 0.3361, 0.6664, 0.1055], ["Li", "1a", 0.672, 0.3305, 0.6055], ["Mn", "1a", 0.3423, 0.6752, 0.5021], ["Mn", "1a", 0.6761, 0.3386, 0.0019], ["Ti", "1a", 0.1768, 0.8317, 0.78], ["Ti", "1a", 0.3426, 0.1676, 0.2799], ["Ti", "1a", 0.8369, 0.6644, 0.282], ["V", "1a", 0.1713, 0.3335, 0.7867], ["V", "1a", 0.6673, 0.8244, 0.7841], ["V", "1a", 0.8389, 0.1728, 0.2874], ["O", "1a", 0.004, 0.0028, 0.1835], ["O", "1a", 0.006, 0.9984, 0.6844], ["O", "1a", 0.0413, 0.5057, 0.675], ["O", "1a", 0.147, 0.3141, 0.3901], ["O", "1a", 0.1598, 0.8507, 0.391], ["O", "1a", 0.3145, 0.1693, 0.8903], ["O", "1a", 0.3365, 0.671, 0.8939], ["O", "1a", 0.4809, 0.9692, 0.6716], ["O", "1a", 0.502, 0.529, 0.674], ["O", "1a", 0.5156, 0.4837, 0.1744], ["O", "1a", 0.5264, 0.0377, 0.1756], ["O", "1a", 0.6662, 0.3389, 0.3933], ["O", "1a", 0.6926, 0.8485, 0.3911], ["O", "1a", 0.8391, 0.1454, 0.8878], ["O", "1a", 0.8542, 0.69, 0.8912], ["O", "1a", 0.9708, 0.4903, 0.1717]]}}, "values": {"formation_energy_eV_per_atom": -2.664, "energy_above_hull_meV_per_atom": 46, "band_gap_eV": 1.18, "gap_is_direct": false, "least_direct_gap_eV": 1.21, "density_g_per_cm3": 3.9, "volume_Å3_per_atom": 10.49, "magnetic_order": "antiferromagnetic", "kind_of_order_is_decided_in_this_method": true, "net_moment_μB_per_formula_unit": 0.0, "dimensions_of_bonding": 3, "is_polar": true, "nearest_neighbours_Å": {"V–O": 1.74, "Li–O": 1.79, "Ti–O": 1.81, "Mn–O": 2.09}, "neighbours": {"Li1 and Li2": "4 O at 1.79 to 1.96 Å [LiO₄, with angles of 89 to 129°]", "Li3 and Li4": "4 O at 1.94 to 2.07 Å [LiO₄ tetrahedron]", "Mn1 and Mn2": "6 O at 2.09 to 2.33 Å [MnO₆ octahedron, uneven bonds, angles 71 to 99°]", "Ti1 and Ti3": "6 O at 1.85 to 2.22 Å [TiO₆ octahedron, uneven bonds, angles 78 to 105°]", "Ti2": "6 O (5 at 1.81 to 2.00 and 1 at 2.27 Å) [TiO₆ octahedron, uneven bonds, angles 76 to 106°]", "V1, V2 and V3": "6 O at 1.74 to 2.12 Å [VO₆ octahedron, uneven bonds, angles 79 to 101°]", "O1": "1 Li at 1.80 Å, 2 Ti at 1.96 and 2.00 Å and 1 V at 1.99 Å", "O2": "1 Li at 1.79 Å, 2 V at 1.97 Å and 1 Ti at 1.98 Å", "O3 and O4": "1 V at 1.74 to 1.75 Å, 1 Li at 1.94 to 2.00 Å, 1 Ti at 2.22 to 2.27 Å and 1 Mn at 2.13 to 2.29 Å", "O5 and O10": "1 Li at 1.90 to 1.95 Å, 2 Ti at 1.88 to 2.06 Å and 1 Mn at 2.09 to 2.30 Å", "O6, O8, O11, O13, O15 and O16": "1 Ti at 1.81 to 2.02 Å, 1 Li at 1.91 to 1.99 Å, 1 V at 1.92 to 2.10 Å and 1 Mn at 2.09 to 2.33 Å", "O7": "1 Ti at 1.97 Å, 2 V at 1.99 and 2.02 Å and 1 Li at 2.07 Å", "O9": "2 V at 1.77 and 2.12 Å, 1 Li at 1.99 Å and 1 Mn at 2.30 Å", "O12": "2 Ti at 1.98 and 1.99 Å, 1 V at 2.00 Å and 1 Li at 2.07 Å", "O14": "1 Li at 1.89 Å, 2 V at 1.90 and 2.01 Å and 1 Mn at 2.11 Å"}, "shortest_distances_of_other_pairs_Å": {"Li–V": 2.69, "Li–Ti": 2.72, "V–V": 2.92, "Ti–V": 2.92, "Ti–Ti": 2.92, "Mn–V": 3.17, "Mn–Ti": 3.19, "Li–Mn": 3.29, "Li–Li": 3.43}, "lowest_mixture_of_other_formulas": [{"formula": "Li3VO4", "space_group": "Pmn2_1", "share_of_atoms": 0.381, "formation_energy_eV_per_atom": -2.5, "structure_is_from": "the Materials Project"}, {"formula": "MnTiO3", "space_group": "R-3", "share_of_atoms": 0.298, "formation_energy_eV_per_atom": -2.84, "structure_is_from": "the Materials Project"}, {"formula": "TiO2", "space_group": "I4_1/amd", "share_of_atoms": 0.143, "formation_energy_eV_per_atom": -3.301, "structure_is_from": "the Materials Project"}, {"formula": "V3O5", "space_group": "P-1", "share_of_atoms": 0.095, "formation_energy_eV_per_atom": -2.519, "structure_is_from": "the Materials Project"}, {"formula": "MnV2O4", "space_group": "I4_1/a", "share_of_atoms": 0.083, "formation_energy_eV_per_atom": -2.418, "structure_is_from": "the Materials Project"}], "energy_above_that_mixture_meV_per_atom": 46}, "notes_on_the_results": {"notes": ["DFT reaches this structure both by itself and after a learned potential has taken the relaxation's first steps. No distortion of lower symmetry was looked for, except any that an order of spins or orbitals brings, so the crystal may be unstable against one.", "Through its 4 O, each Li shares edges with 0 to 2 Ti and 0 to 2 V, and corners with 3 Mn, 1 to 5 Ti and 1 to 5 V. Through its 6 O, Mn1 shares edges with 1 Ti and 2 V, and corners with 6 Li, 4 Ti and 2 V. Through its 6 O, Mn2 shares edges with 2 Ti and 1 V, and corners with 6 Li, 2 Ti and 4 V. Through its 6 O, Ti1 shares edges with 1 Li, 1 Mn and 4 V, and corners with 4 Li and 2 Mn. Through their 6 O, Ti2 and Ti3 each share edges with 1 Li, 1 Mn, 2 Ti and 2 V, and corners with 4 Li and 2 Mn. Through their 6 O, V1 and V2 each share edges with 1 Li, 1 Mn, 2 Ti and 2 V, and corners with 4 Li and 2 Mn. Through its 6 O, V3 shares edges with 1 Li, 1 Mn and 4 Ti, and corners with 4 Li and 2 Mn.", "The TiO₂ in the mixture lies 8 meV per atom below its usual form, which is in space group P4_2/mnm (COD 9001681).", "No other structure of this formula was found to lie lower.", "Occupations of the d shells' natural orbitals, out of 1 for each spin, with U = 1.7 eV on Mn and 1.4 eV on Ti and 1 eV on V: Mn1, majority 1.00, 0.99 × 2, 0.97, 0.95 and minority 0.10, 0.09, 0.03 × 3; Mn2, majority 1.00, 0.99 × 2, 0.97 × 2 and minority 0.09 × 2, 0.03 × 3; Ti1, majority 0.30, 0.29, 0.21, 0.17, 0.16 and minority 0.30, 0.29, 0.19, 0.15 × 2; Ti2, 0.30, 0.29, 0.20, 0.17, 0.16 in both spins. Other sites are left out.", "The electrons with a U may settle in several states, and this is the lowest that a search found in this cell."]}, "run_times": {"relaxation_and_ground_state": ["The learned potential PET-OMat, first guess at the structure, which DFT may not use (28 atoms): 12 s on 4 vCPUs (Intel Xeon).", "r²SCAN+U single point, 8 runs (spin-polarised): from 37 s (56 atoms, 12 k-points, light settings) to 6.8 min (28 atoms, 192 k-points) on 4 vCPUs, summing to 18 min.", "r²SCAN+U single point, 38 runs (spin-polarised): from 33 s (28 atoms, 80 k-points, light settings) to 3.6 min (56 atoms, 84 k-points) on 16 vCPUs, summing to 49 min.", "r²SCAN+U search for the lowest filling of the orbitals, 3 runs (spin-polarised, light settings): from 2.0 min (56 atoms, 8 k-points) to 4.7 min (28 atoms, 12 k-points) on 4 vCPUs (Intel Xeon 6975P-C), summing to 11 min.", "r²SCAN+U relaxation, 2 runs (28 atoms, spin-polarised, 10 steps): 37 s (32 k-points) and 1.7 min (75 k-points) on 16 vCPUs (AMD EPYC).", "r²SCAN+U relaxation (56 atoms, 16 k-points, spin-polarised, 8 steps): 9 s on one H100 GPU.", "r²SCAN+U single point with band energies, 2 runs (56 atoms, 84 k-points, spin-polarised): 99 s (bands at 30 k-points) and 1.8 min (bands at 53 k-points) on 16 vCPUs (AMD EPYC).", "Together these used 17 vCPU-hours and 9 s of an H100."]}}